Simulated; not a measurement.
{"formula": "Zn3InGaO6", "space_group": "R3m", "property": "electronic permittivity and Born charges", "method": {"name": "HSE06 perturbation theory, with the ions held, on the structure from r²SCAN", "program": "dft", "known_error": "In our tests of HSE06 on 19 crystals without moments, the electronic permittivity was typically 2% from the measured one, and at worst 35% too low."}, "notes": ["Those differ slightly, which adds to the error of any difference between the runs, and can by itself fail a check.", "The indices and the reflectance, at normal incidence, hold well below the gap and above the vibrations, and the polarisability is by Clausius and Mossotti's relation. A single permittivity is a mean over directions, and the single index and the reflectance follow from the mean electronic permittivity. The principal indices are listed lowest first, and the birefringence is their spread.", "Tensors have x along a and y in the plane of a and b, and a Born tensor is that of the atom at its site's listed position, with a row for each direction of the field. An element's sites are numbered in the structure's order.", "The structure's stability wasn't tested in HSE06.", "The remaining notes are on the crystal's structure and ground state.", "The gap of an oxide of Zn, Cd, In or tetravalent Sn in r²SCAN is often half the real one."], "caution": "Some of these results are doubtful; see the notes after them.", "structure": {"cell": {"a": 3.288, "c": 41.393}, "sites": [["Zn", "3a", 0, 0, 0], ["Zn", "3a", 0, 0, 0.1243], ["Zn", "3a", 0, 0, 0.5197], ["In", "3a", 0, 0, 0.2599], ["Ga", "3a", 0, 0, 0.3955], ["O", "3a", 0, 0, 0.0624], ["O", "3a", 0, 0, 0.1719], ["O", "3a", 0, 0, 0.3481], ["O", "3a", 0, 0, 0.4431], ["O", "3a", 0, 0, 0.5671], ["O", "3a", 0, 0, 0.9528]], "relaxed_in": "r²SCAN", "starting_structure": "a calculated one from the Materials Project"}, "values": {"electronic_permittivity": 3.76, "refractive_index": 1.94, "principal_refractive_indices": [1.936, 1.941, 1.941], "birefringence": 0.005, "reflectance_below_the_gap": 0.102, "electronic_polarisability_Å3_per_formula_unit": 14.8, "electronic_permittivity_tensor": [[3.77, 0, 0], [0, 3.77, 0], [0, 0, 3.75]], "born_charges_e": [{"site": "Zn1", "mean": 2.16, "tensor": [[2.03, 0, 0], [0, 2.03, 0], [0, 0, 2.42]]}, {"site": "Zn2", "mean": 2.13, "tensor": [[2.02, 0, 0], [0, 2.02, 0], [0, 0, 2.33]]}, {"site": "Zn3", "mean": 2.14, "tensor": [[2.1, 0, 0], [0, 2.1, 0], [0, 0, 2.22]]}, {"site": "In", "mean": 3.18, "tensor": [[3.51, 0, 0], [0, 3.51, 0], [0, 0, 2.5]]}, {"site": "Ga", "mean": 3.04, "tensor": [[2.87, 0, 0], [0, 2.87, 0], [0, 0, 3.39]]}, {"site": "O1", "mean": -2.13, "tensor": [[-2.28, 0, 0], [0, -2.28, 0], [0, 0, -1.83]]}, {"site": "O2", "mean": -2.09, "tensor": [[-2.09, 0, 0], [0, -2.09, 0], [0, 0, -2.11]]}, {"site": "O3", "mean": -2.08, "tensor": [[-2.02, 0, 0], [0, -2.02, 0], [0, 0, -2.21]]}, {"site": "O4", "mean": -2.09, "tensor": [[-2.02, 0, 0], [0, -2.02, 0], [0, 0, -2.23]]}, {"site": "O5", "mean": -2.13, "tensor": [[-2.07, 0, 0], [0, -2.07, 0], [0, 0, -2.24]]}, {"site": "O6", "mean": -2.12, "tensor": [[-2.06, 0, 0], [0, -2.06, 0], [0, 0, -2.25]]}]}, "ground_state": {"method": "r²SCAN", "program": "dft", "energy_above_hull_meV_per_atom": 14, "magnetic_order": "none"}, "notes_on_the_results": {"notes": ["The field's k-mesh was a little too coarse. So HSE06's response is corrected by two thirds of the change that r²SCAN shows from that mesh to a converged one, since HSE06's electronic permittivity changed by about that share in our tests. Uncorrected, the mean electronic permittivity is 3.72."]}, "run_times": {"this_property": ["HSE06 single point (11 atoms, 49 k-points): 14 s on 16 vCPUs (AMD EPYC).", "HSE06 DFPT permittivity and Born charges with their ground state (11 atoms, 49 k-points): 7.5 min on 16 vCPUs (AMD EPYC).", "r²SCAN DFPT permittivity and Born charges with their ground state (11 atoms, 49 k-points): 84 s on 4 vCPUs (AMD EPYC).", "r²SCAN DFPT permittivity and Born charges with their ground state (11 atoms, 128 k-points, 128-point k-mesh for the density and further k-points of its own for the field's response): 85 s on 4 vCPUs (AMD EPYC 9R45).", "Together these used 2.2 vCPU-hours."]}}